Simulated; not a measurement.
{"formula": "MgCd5As2Cl6", "space_group": "P-3m1", "property": "refractive index and optical absorption", "method": {"name": "r²SCAN+rVV10 by independent particles, moved to HSE06's gap, without excitons, local fields, phonons or spin–orbit coupling", "program": "dft", "known_error": "In our tests on 54 crystals with direct gaps over 1.2 eV, it missed the refractive index measured below the gap by 3% on average, while Abbe numbers were about a quarter too high, and absorption near the edge was often only half the measured."}, "notes": ["The onsets share the error of HSE06's gap. In our tests on 150 semiconductors to which it gave 1 to 4 eV, HSE06 missed the measured gap by 0.3 eV on average, and was up to about 1 eV too narrow in ionic ones.", "The remaining notes are on the crystal's structure and ground state.", "The gap in r²SCAN+rVV10 is typically 20 to 30% too narrow, by our tests."], "values": {"refractive_index_at_long_wavelengths": 2.15, "electronic_permittivity": 4.61, "refractive_index_at_589_nm": 2.26, "refractive_index_at_589_nm_by_polarisation": {"across c": 2.24, "along c": 2.31}, "birefringence_at_long_wavelengths": 0.07, "birefringence_at_589_nm": 0.075, "abbe_number": 12, "onset_of_direct_absorption_at_1_per_μm_eV": 2.85, "onset_above_band_gap_eV": 0.16, "onset_of_direct_absorption_at_10_per_μm_eV": 3.82, "direct_absorption_at_589_nm_per_μm": 0, "efficiency_of_an_ideal_solar_cell_0.5_μm_thick_by_direct_absorption_percent": 5.8}, "structure": {"cell": {"a": 7.618, "c": 7.194}, "sites": [["Mg", "1a", 0, 0, 0], ["Cd", "2d", "1/3", "2/3", 0.0141], ["Cd", "3f", 0.5, 0, 0.5], ["As", "2d", "1/3", "2/3", 0.6629], ["Cl", "6i", 0.1626, 0.8374, 0.1937]], "relaxed_in": "r²SCAN+rVV10", "starting_structure": "a calculated one, made by putting other elements into a structure from the Materials Project or the Crystallography Open Database and relaxing it with the learned potential PET-OMat"}, "ground_state": {"method": "r²SCAN+rVV10", "program": "dft", "energy_above_hull_meV_per_atom": 27, "magnetic_order": "none"}, "notes_on_the_results": {"notes": ["Every transition is moved up by 0.52 eV, which makes the least direct gap 2.82 eV, as in HSE06. The band gap in HSE06 is 2.69 eV, and without phonons nothing is absorbed between the two.", "The transition across r²SCAN+rVV10's least direct gap, at Γ, is allowed: its Kane energy 2|p|²/m is 3.78 eV, as a mean over polarisations (5.7 across c and 0.00 along c). That is summed over the 2 transitions within about 0.03 eV of the lowest.", "Some polarisation reaches 1 per μm at 2.83 eV, and at 3.47 eV all of them do, a spread of 0.64 eV. By axis, it is first reached at 2.83 eV across c and 3.47 eV along c.", "Up to 10 eV, the mean ε₂, smoothed by 0.1 eV, has peaks of 8.1 at 5.6 eV and 4.4 at 8.0 eV.", "Sunlight (AM1.5G) offers 4.1 mA/cm² above the band gap of 2.69 eV, of which a film 500 nm thick on a mirror, with no reflection at its front, absorbs 2.7 by direct transitions. With only the radiative loss of a perfect absorber with that gap, a film's efficiency would be 5.8%."]}, "run_times": {"this_property": ["HSE06 single point with band energies (14 atoms, 36 k-points, bands at 2 k-points): 36 s on 16 vCPUs (AMD EPYC).", "r²SCAN+rVV10 single point with independent-particle optics (14 atoms, 4×4×4 k-mesh, 157 bands, k·p interpolation between the k-points): 2.2 min on 4 vCPUs (Intel Xeon).", "r²SCAN+rVV10 single point with independent-particle optics (14 atoms, 4×4×4 k-mesh, 1 k-point for the optics, 25 empty bands): 35 s on 4 vCPUs (Intel Xeon).", "Together these used 21 vCPU-minutes."]}}